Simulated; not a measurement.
{"formula": "PbGa2O5", "space_group": "Cmcm", "property": "electric field gradients and quadrupole couplings", "method": {"name": "r²SCAN", "program": "dft", "known_error": "In our tests on 74 crystals, 83 quadrupole couplings of various elements lay typically 10% from the measured ones, and within 25% four times in five, though small ones can be far off."}, "notes": ["The gradients are for atoms at rest. Vzz is the tensor's principal value of largest size. A coupling is the size of eQVzz/h, for the isotope's tabulated quadrupole moment Q (Stone, IAEA, INDC(NDS)-0833, 2021). A site's number counts its element's sites in the structure's order.", "Spin–orbit coupling is left out, which can move the gradients at and beside Pb. In our tests it moved some heavy elements' by next to nothing, and Bi's in Bi₂Se₃ by over half.", "We haven't compared a gradient at Pb with measurement, so the known error doesn't cover it.", "The remaining notes are on the crystal's structure and ground state.", "The gap in r²SCAN is typically 20 to 30% too narrow, by our tests."], "caution": "Some of these results are doubtful; see the notes after them.", "values": {"sites": {"Pb": {"Vzz_1e21_V_per_m2": 5.64, "asymmetry": 0.36}, "Ga": {"Vzz_1e21_V_per_m2": 2.82, "asymmetry": 0.59, "Vzz_axis": "at 86° to its shortest bond (to O)", "isotope": "69Ga", "quadrupole_coupling_size_MHz": 11.7, "highest_NQR_line_MHz": 6.16}, "O1": {"Vzz_1e21_V_per_m2": 4.46, "asymmetry": 0.51, "isotope": "17O", "quadrupole_coupling_size_MHz": 2.76, "highest_NQR_line_MHz": 0.793}, "O2": {"Vzz_1e21_V_per_m2": -9.56, "asymmetry": 0.98, "isotope": "17O", "quadrupole_coupling_size_MHz": 5.92, "highest_NQR_line_MHz": 1.57}, "O3": {"Vzz_1e21_V_per_m2": 4.2, "asymmetry": 0.68, "isotope": "17O", "quadrupole_coupling_size_MHz": 2.6, "highest_NQR_line_MHz": 0.725}}}, "structure": {"cell": {"a": 3.731, "b": 10.112, "c": 10.578}, "sites": [["Pb", "4c", 0, 0.1845, 0.25], ["Ga", "8f", 0, 0.136, 0.5536], ["O", "4c", 0, 0.7851, 0.25], ["O", "8f", 0, 0.0432, 0.107], ["O", "8f", 0, 0.3069, 0.0653]], "relaxed_in": "r²SCAN", "starting_structure": "a guess, made by putting other elements into a known structure and scaling its cell"}, "ground_state": {"method": "r²SCAN", "program": "dft", "energy_above_hull_meV_per_atom": 92, "magnetic_order": "none"}, "notes_on_the_results": {"notes": ["By Löwdin's projections, Ga's p orbital along the axis of Vzz holds 0.41 electrons, and the two across it 0.42 each on average. These counts move charge from anions to cations, so they compare only between sites with like neighbours, and to about 0.03 electron. In our tests an imbalance of under 0.2 electron followed the gradient poorly.", "Where the asymmetry is near 1, Vzz's sign and axis say little."]}, "run_times": {"this_property": ["r²SCAN single point with electric field gradients (16 atoms, 192 k-points): 25 s on 4 vCPUs (Intel Xeon).", "r²SCAN single point (16 atoms, 192 k-points): 49 s on 4 vCPUs (Intel Xeon).", "Together these used 4.9 vCPU-minutes."]}}